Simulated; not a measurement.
{"formula": "FeGe", "space_group": "P6/mmm", "property": "Bader charges", "method": {"name": "r²SCAN, with Bader's analysis of the density", "program": "our DFT code", "known_error": "In our tests on over 100 crystals, our DFT code's and VASP's mean charges of an element differed by 0.01 e in the median, and by about 0.3 e at most, in perchlorates, where our DFT code's match a calculation with all the electrons."}, "notes": ["A Bader charge is not an oxidation state: in a salt it's usually smaller, and in an alloy it also counts how the atoms share the space.", "Our own script averages the atoms' charges, and gives any maximum of the density on a bond between two like atoms of a non-metal or metalloid to those atoms.", "Electrons between the atoms, as in an electride, count as an atom's unless the density has a maximum there.", "The remaining notes are on the crystal's structure and ground state.", "r²SCAN puts the magnetic metals Cr, Fe and Co too low in energy beside many of their compounds, so one that has been made can seem unstable, most of all where that element is among its competing phases.", "r²SCAN can give a metal moments that are too large, or that the real one lacks, and can choose the wrong order."], "caution": "The crystal's structure or ground state is in some doubt; see the notes after the results.", "structure": {"cell": {"a": 4.986, "c": 4.087}, "sites": [["Fe", "3f", 0.5, 0, 0], ["Ge", "1a", 0, 0, 0], ["Ge", "2d", "1/3", "2/3", 0.5]], "relaxed_in": "r²SCAN", "starting_structure": "a calculated one from the Materials Project"}, "values": {"mean_charges_e": {"Fe": 0.16, "Ge": -0.16}, "mean_basin_volumes_Å3": {"Fe": 11.3, "Ge": 18.1}}, "ground_state": {"method": "r²SCAN", "program": "our DFT code", "energy_above_hull_meV_per_atom": 58, "magnetic_order": "antiferromagnetic", "kind_of_order_is_decided_in_this_method": false}, "notes_on_the_results": {"notes": ["The remaining notes are on the crystal's structure and ground state.", "The magnetic order is undecided, since the lowest states are too close to rank with confidence."]}, "run_times": {"this_property": ["Our DFT code, r²SCAN single point with Bader charges (12 atoms, 600 k-points, spin-polarised): 12 s on 16 vCPUs (AMD EPYC)."]}}